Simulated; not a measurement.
{"formula": "Ca2Au15In2", "space_group": "R-3m", "property": "Mössbauer parameters", "of": {"nucleus": "197Au"}, "method": {"name": "r²SCAN", "program": "dft", "known_error": "Those of linear gold(I) were 11 to 38% too small, and those of square-planar gold(III) up to 1.9 mm/s off, most of all where the measured one is near zero."}, "notes": ["Spin–orbit coupling is left out, which can move the gradients at and beside Au and In. In our tests it moved some heavy elements' by next to nothing, and Bi's in Bi₂Se₃ by over half."], "values": {"sites": {"Au1": {"isomer_shift_mm_per_s": null, "quadrupole_splitting_mm_per_s": -2.08, "Vzz_1e21_V_per_m2": -18.1, "asymmetry": 0.72, "Vzz_axis": "at right angles to c"}, "Au2": {"isomer_shift_mm_per_s": null, "quadrupole_splitting_mm_per_s": -2.43, "Vzz_1e21_V_per_m2": -22.8, "asymmetry": 0.14, "Vzz_axis": "along c"}, "Au3": {"isomer_shift_mm_per_s": null, "quadrupole_splitting_mm_per_s": -2.32, "Vzz_1e21_V_per_m2": -20.7, "asymmetry": 0.59, "Vzz_axis": "at right angles to c"}}}, "structure": {"cell": {"a": 9.647, "c": 14.201}, "sites": [["Ca", "6c", 0, 0, 0.3546], ["Au", "9d", 0.5, 0, 0.5], ["Au", "18f", 0.3268, 0, 0], ["Au", "18h", 0.1634, 0.8366, 0.4939], ["In", "6c", 0, 0, 0.1009]], "relaxed_in": "r²SCAN", "starting_structure": "a calculated one from the Alexandria database"}, "ground_state": {"method": "r²SCAN", "program": "dft", "energy_above_hull_meV_per_atom": 44, "magnetic_order": "none"}, "notes_on_the_results": {"notes": ["The parameters are for atoms at rest. Velocities are for the γ ray of 77.3 keV. The splitting has the sign of eQVzz, for the ground level's tabulated quadrupole moment Q of +547 mb (Stone, IAEA, INDC(NDS)-0833, 2021). A site's number counts its element's sites in the structure's order.", "At Au1 the isomer shift comes out as +0.63 mm/s.", "At Au2 the isomer shift comes out as +1.03 mm/s.", "At Au3 the isomer shift comes out as +0.75 mm/s.", "By Löwdin's projections in the DFT code, Au1's d orbitals hold 9.72 electrons, and dxy + dx²−y² − (dxz + dyz)/2 − dz² is +0.02, with z along the axis of Vzz; Au2's d orbitals hold 9.77 electrons, and dxy + dx²−y² − (dxz + dyz)/2 − dz² is +0.03, with z along the axis of Vzz; Au3's d orbitals hold 9.72 electrons, and dxy + dx²−y² − (dxz + dyz)/2 − dz² is +0.03, with z along the axis of Vzz. These counts move charge from anions to cations, so they compare only between sites with like neighbours, and to about 0.03 electron. A positive imbalance makes Vzz more positive, but uneven p orbitals, which aren't counted, often outweigh it.", "The isomer shift is against a source in Pt, from the density at the nucleus by a straight line that is fitted to the measured shifts of 12 sites. It misses those by nearly a fifth of their range, so the shift isn't given as a value."]}, "run_times": {"this_property": ["r²SCAN single point with electric field gradients (19 atoms, 9×9×9 k-mesh): 74 s on 16 vCPUs (Intel Xeon).", "r²SCAN single point with electric field gradients on a coarser k-mesh as a check (19 atoms, 256 k-points): 51 s on 4 vCPUs (Intel Xeon).", "r²SCAN single point (19 atoms, 256 k-points): 38 s on 16 vCPUs (Intel Xeon).", "Together these used 33 vCPU-minutes."]}}